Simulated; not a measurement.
{"formula": "BaAgIn5", "space_group": "P4/mmm", "property": "relaxed structure and formation energy", "method": {"name": "r²SCAN", "program": "dft", "known_error": "On alloys and other crystals with few anions or none in our tests, it missed measured formation enthalpies by 0.05 eV per atom and volumes by 1.5% on average. Its competing phases and elements may have used any of our builds. Put on one zero, their energies agreed within 0.13 meV per atom in nine of ten, but about one magnetic run in fifty ended in another state."}, "notes": ["A learned potential took the relaxation's first steps, and DFT finished it. No distortion of lower symmetry was looked for, except any that an order of spins or orbitals brings, so the crystal may be unstable against one.", "The hull is built from a list of measured and predicted phases of these elements, in the same method. Most of those were relaxed by a learned potential and then loosely by DFT, which in a few left the potential's cell as it was.", "In our tests the cohesive energies of 22 transition metals missed by 0.4 eV per atom on average, and a compound carries its elements' errors in proportion.", "The states at the Fermi level are averaged over about 0.1 eV.", "A label such as In1 counts that element's sites, in the structure's order.", "The formation energy is relative to bcc Ba, fcc Ag and tetragonal In.", "Our list of phases has no other structure of this formula, so none was compared."], "structure": {"cell": {"a": 4.977, "c": 7.863}, "sites": [["Ba", "1a", 0, 0, 0], ["Ag", "1b", 0, 0, 0.5], ["In", "1c", 0.5, 0.5, 0], ["In", "4i", 0, 0.5, 0.3052]], "relaxed_in": "r²SCAN", "before_relaxation": {"source": "a guess, made by putting other elements into a known structure and scaling its cell", "space_group": "P4/mmm", "cell": {"a": 5.098, "c": 7.805}, "sites": [["Ba", "1a", 0, 0, 0], ["Ag", "1b", 0, 0, 0.5], ["In", "1c", 0.5, 0.5, 0], ["In", "4i", 0, 0.5, 0.2893]]}}, "values": {"formation_energy_eV_per_atom": -0.245, "energy_above_hull_meV_per_atom": 142, "cohesive_energy_eV_per_atom": 2.66, "band_gap_eV": 0.0, "states_at_fermi_level_per_eV_per_atom": 0.49, "unenhanced_sommerfeld_coefficient_mJ_per_K2_per_mol_of_atoms": 1.15, "density_g_per_cm3": 6.99, "volume_Å3_per_atom": 27.82, "magnetic_order": "none", "dimensions_of_bonding": 3, "is_polar": false, "nearest_neighbours_Å": {"Ag–In": 2.92, "In–In": 3.06, "Ba–In": 3.46}, "neighbours": {"Ba": "12 In (8 at 3.46 and 4 at 3.52 Å)", "Ag": "8 In at 2.92 Å [cube]", "In1": "8 In at 3.46 Å and 4 Ba at 3.52 Å [cuboctahedron]", "In2": "2 Ag at 2.92 Å, 7 In (1 at 3.06, 2 at 3.46 and 4 at 3.52 Å) and 2 Ba at 3.46 Å"}, "shortest_distances_of_other_pairs_Å": {"Ba–Ag": 3.93}, "lowest_mixture_of_other_formulas": [{"formula": "BaAgIn6", "space_group": "P4/mmm", "share_of_atoms": 0.457, "formation_energy_eV_per_atom": -0.352, "structure_is_from": "Alexandria"}, {"formula": "BaIn4", "space_group": "I4/mmm", "share_of_atoms": 0.429, "formation_energy_eV_per_atom": -0.513, "structure_is_from": "the Materials Project"}, {"formula": "Ag3In", "space_group": "Pmmn", "share_of_atoms": 0.114, "formation_energy_eV_per_atom": -0.054, "structure_is_by_analogy": true}], "energy_above_that_mixture_meV_per_atom": 142}, "notes_on_the_results": {"notes": ["No moments survive from a start with parallel spins."]}, "run_times": {"relaxation_and_ground_state": ["The learned potential PET-MAD, first guess at the structure, which DFT may not use (7 atoms): 17 s on 4 vCPUs (AMD EPYC).", "r²SCAN single point, 4 runs (7 atoms): from 7 s (150 k-points, light settings) to 14 s (490 k-points) on 4 vCPUs (AMD EPYC), summing to 39 s.", "r²SCAN relaxation (7 atoms, 192 k-points, 5 steps): 17 s on 4 vCPUs (AMD EPYC).", "r²SCAN relaxation (7 atoms, 490 k-points, 4 steps): 10 s on 16 vCPUs (AMD EPYC).", "r²SCAN single point with band energies (7 atoms, 216 k-points, bands at 144 k-points): 22 s on 4 vCPUs (AMD EPYC).", "Together these used 9.0 vCPU-minutes."]}}